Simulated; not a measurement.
{"formula": "MoSeS", "space_group": "P-3m1", "property": "point defect", "of": {"defect": "F on Se's site"}, "method": {"name": "r²SCAN+rVV10 supercell at one k-point, searched from several starting structures in PBEsol, corrected for its size, and set against HSE06's band edges", "program": "VASP 6.6.1, with our DFT code for the band edges and the permittivity, and pydefect 0.10.1 for the correction", "known_error": "Twenty donors' levels were 0.15 eV from measured ones on average, but the seven deeper than 0.1 eV were 0.4 off and the worst 1.4; formation energies were 0.5 eV off for Schottky and Frenkel pairs, nearly all in halides, and a like calculation of neutral oxygen vacancies was 0.8 eV off."}, "notes": ["Charges from +1 to −1 were calculated, in a supercell of 54 atoms whose images lie 9.7 Å apart. There, at one mean-value k-point, away from Γ, VASP relaxed eleven defect structures with PBEsol, and then, with r²SCAN+rVV10, the best at each charge that the defect held. A relaxation stops, often at its first step in the second functional, once it is predicted to gain under 4 meV more in the first or 8 meV in the second, and that gain is counted. One that runs out of steps may have up to 50 meV left. The size correction (after Kumagai and Oba) uses a static permittivity of 6.1 to 15.8 by axis.", "F₂ is taken as no richer than at 1000 K and 1 bar, and all else is at 0 K."], "caution": "Some of these results are doubtful; see the notes after them.", "values": {"host_band_gap_eV": 1.29, "stable_charges": [1, 0, -1], "transition_levels": [{"charges": "+1/0", "above_valence_band_eV": 0.4, "below_conduction_band_eV": 0.89}, {"charges": "0/-1", "above_valence_band_eV": 1.2, "below_conduction_band_eV": 0.1}], "formation_energy_with_fermi_level_at_valence_band_top_eV": {"+1": 0.89, "0": 1.29, "-1": 2.49}, "formation_energy_with_fermi_level_in_mid_gap_eV": 1.29, "growth_for_these_energies": {"favours_the_defect": "most", "chemical_potentials_from_elements_at_0_K_eV": {"F": -3.47, "Se": -1.13}, "in_equilibrium_with": ["the phases into which the crystal would decompose, in its place", "elemental Mo", "solid MoS₂ from the Materials Project", "solid Mo₃Se₄S₂ from our own calculations", "solid MoF₃ from the Materials Project"]}, "unpaired_electrons": {"+1": 0, "0": 1, "-1": 0}, "capture_of_a_carrier": {"charge_before": 1, "captures": "electron", "zero_phonon_line_eV": 0.89, "relaxation_energy_eV": 0.31, "mean_phonon_energy_meV": 24, "huang_rhys_factor": 13.2, "classical_barrier_to_nonradiative_capture_eV": 0.27, "emission_peak_if_radiative_eV": 0.58, "emission_width_at_300_K_eV": 0.31}}, "structure": {"cell": {"a": 3.241, "c": 12.871}, "sites": [["Mo", "2c", 0, 0, 0.2375], ["Se", "2d", "1/3", "2/3", 0.3688], ["S", "2d", "1/3", "2/3", 0.1193]], "relaxed_in": "r²SCAN+rVV10", "starting_structure": "a calculated one from the Materials Project"}, "ground_state": {"method": "r²SCAN+rVV10", "program": "our DFT code", "energy_above_hull_meV_per_atom": 16, "magnetic_order": "none"}, "notes_on_the_results": {"notes": ["Aligned by the mean electrostatic potential, HSE06's valence-band top lies 0.25 eV below r²SCAN+rVV10's, and its conduction-band bottom 0.19 eV above r²SCAN+rVV10's, whose gap is 0.86 eV with the supercell's settings. Unless it is said below, a deep level stays put while those edges move, so its depth changes by that edge's shift.", "At a charge of +1, it has 3 Mo at 2.21 Å, where Se had 3 Mo at 2.52 Å, and lies 0.5 Å off the site. At a charge of 0, with one unpaired electron and 75% of the atoms' spin on one Mo, it has 3 Mo at 2.15 to 2.67 Å, where Se had 3 Mo at 2.52 Å, and lies 0.5 Å off the site. At a charge of −1, it has 2 Mo at 2.16 Å, where Se had 3 Mo at 2.52 Å (of which 1 Mo is now 2.92 Å away), and lies 0.5 Å off the site.", "These energies put the crystal 16 meV per atom above its competing phases of other formulas, which is within the functional's error, so it is taken as level with them, which narrows the chemical potentials' range or fixes them.", "At a charge of +1 the defect can capture an electron from the conduction-band bottom, which frees 0.89 eV. The atoms then move, by 3.6 amu^½ Å in mass-weighted distance, and give 0.31 eV to phonons, so the emission peaks at 0.58 eV. By the forces that set off that motion, the phonons' mean energy is 24 meV, and so the Huang–Rhys factor is 13. That makes the band 0.20 eV wide at half its height in the cold, and 0.31 eV at 300 K. The two states' parabolas cross 0.27 eV up, which is the classical barrier to capture without light. Any error in HSE06's gap passes into these energies. Stiff modes rule the phonons' mean energy, so the Huang–Rhys factor is a lower bound. In our tests in GaN, this method's emission peaks were 0.15 to 0.9 eV too low.", "The level (0/−1) lies inside r²SCAN's own conduction band, and would leave the gap if it moved with that edge to HSE06's. The level (0/−1) lies so near the conduction-band bottom that the charge −1 may not be stable. Only the nearest neighbours are listed, so longer bonds may be left out.", "The remaining notes are on the crystal's structure and ground state.", "At its size, the gap in r²SCAN+rVV10 is typically 20 to 40% too narrow, by our tests, and can be under half the real one."]}, "run_times": {"this_property": ["Our DFT code, r²SCAN single point, 2 runs (6 atoms): 4 s (98 k-points) and 16 s (432 k-points) on 4 vCPUs.", "Our DFT code, r²SCAN single point with band energies, 4 runs (6 atoms, 225 k-points): from 3 s (bands at 21 k-points) to 8 s (bands at 31 k-points) on 4 vCPUs, summing to 25 s.", "Our DFT code, HSE06 single point with band energies (6 atoms, 225 k-points, bands at 3 k-points): 1.7 min on 16 vCPUs (Intel Xeon).", "Our DFT code, HSE06 single point (6 atoms, 225 k-points): 18 s on 16 vCPUs (AMD EPYC).", "Our DFT code, r²SCAN DFPT Γ-point phonons, permittivity and Born charges with their ground state (6 atoms, 225 k-points, further k-points of its own for the field's response): 49 s on 4 vCPUs (Intel Xeon 6975P-C).", "pydefect, finite-size charge corrections, 11 runs: 2 to 4 s each on 4 vCPUs, summing to 28 s.", "Its runs, timed or not, include those on the perfect crystal, and any on an element, but not those behind its hull of competing phases."]}}